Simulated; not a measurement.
{"formula": "CuMnCl5", "space_group": "C2/c", "property": "a calculation that gave no result", "of": {"calculation": "magnetocrystalline anisotropy", "settings": {"functional": "r2SCAN", "self-consistent": false}}, "method": {"name": "magnetocrystalline anisotropy, for the crystal as relaxed in r²SCAN+U+rVV10 (U = 3 eV on Cu and 1.7 eV on Mn)", "program": "dft"}, "notes": ["The remaining notes are on the crystal's structure and ground state.", "In our tests on five chlorides and bromides, the gap in r²SCAN with a U was up to 1.5 eV too narrow.", "r²SCAN+U+rVV10 can choose the wrong magnetic order, or give one to a crystal that really has none.", "Where Cu is beyond divalent, the gap and the moments can be false: r²SCAN with a U gave both to LaCuO₃, whose films are paramagnetic metals (Wang et al., arXiv:2504.07369, 2025)."], "caution": "The crystal's structure or ground state is in some doubt; see the notes after the results.", "structure": {"cell": {"a": 6.565, "b": 11.577, "c": 8.913, "beta": 110.61}, "sites": [["Cu", "4e", 0, 0.2317, 0.25], ["Mn", "4c", 0.25, 0.25, 0], ["Cl", "4e", 0, 0.8342, 0.25], ["Cl", "8f", 0.0361, 0.3591, 0.4472], ["Cl", "8f", 0.1654, 0.1013, 0.1382]], "relaxed_in": "r²SCAN+U+rVV10 (U = 3 eV on Cu and 1.7 eV on Mn)", "starting_structure": "a calculated one from the Alexandria database"}, "ground_state": {"method": "r²SCAN+U+rVV10", "program": "dft", "energy_above_hull_meV_per_atom": 60, "magnetic_order": "ferrimagnetic", "kind_of_order_is_decided_in_this_method": false}, "notes_on_the_results": {"notes": ["The anisotropy is not settled, since the spins' response to spin–orbit coupling comes out unstable. An unstable response may be the method's fault, or the calculated collinear order may be no minimum.", "The remaining notes are on the crystal's structure and ground state.", "The magnetic order is undecided, since the lowest states are too close to rank with confidence."]}, "run_times": {"this_calculation": ["r²SCAN single point with force-theorem magnetic anisotropy, stopped by an error, 3 runs (14 atoms, 144 k-points, spin-polarised): 2.0 to 3.1 min each on 16 vCPUs (Intel Xeon), summing to 7.2 min."]}}